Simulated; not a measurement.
{"material": "amorphous Sn₆₃In₃₇ oxide", "nominal_atomic_percent": {"In": 13.14, "O": 64.48, "Sn": 22.38}, "how_its_cells_were_made": "The learned potential PET-MAD-S 1.6 cooled 6 melts of about 101 atoms (starting temperature 3400 to 4100 K) at 74 to 91 K/ps, with its pressure corrected to DFT's, to 45% of their starting temperature, and then to 300 K in a few ps. VASP, in r²SCAN+rVV10 without spin, then relaxed each glass's atoms and volume at 0 K. Springs kept the hot anions from pairing. So fast a quench leaves more disorder than a real glass has, and the composition may really crystallise or unmix.", "cell": "Number 6 of 6. One cell's values scatter about the glass's.", "atoms_in_the_cell": {"In": 14, "O": 67, "Sn": 23}, "structure": {"method": "A learned potential's quench, last relaxed in r²SCAN+rVV10 by our DFT code.", "cubic_cell_side_angstrom": 10.931, "positions_angstrom": {"In": [[3.71, 7.93, 0.64], [4.97, 0.68, 5.81], [0.77, 2.21, 9.02], [3.5, 1.35, 10.56], [4.73, 2.5, 2.44], [9.18, 4.61, 9.64], [6.65, 2.16, 10.37], [7.88, 6.01, 6.73], [3.34, 5.4, 3.33], [1.29, 1.99, 3.3], [7.16, 9.85, 0.61], [0.85, 6.16, 1.07], [2.49, 9.31, 5.31], [7.81, 0.55, 3.83]], "O": [[10.75, 7.97, 1.3], [4.67, 9.14, 2.11], [10.87, 1.78, 4.95], [10.46, 10.62, 1.67], [0.41, 5.28, 2.97], [7.6, 8.55, 2.33], [4.24, 10.22, 4.4], [7.73, 5.04, 2.85], [0.24, 4.2, 9.24], [5.11, 6.66, 2.69], [9.49, 7.28, 5.96], [8.63, 2.95, 10.88], [2.14, 3.75, 4.22], [1.09, 7.89, 4.35], [7.79, 0.56, 1.72], [7.06, 4.11, 6.07], [4.45, 2.67, 6.61], [0.39, 9.19, 9.55], [9.26, 9.95, 7.58], [4.99, 3.48, 9.53], [3.57, 10.2, 7.2], [4.74, 0.76, 1.29], [1.36, 2.74, 7.01], [8.49, 2.57, 3.37], [5.03, 7.93, 8.12], [10.04, 1.63, 7.59], [5.26, 4.22, 3.49], [10.3, 6.67, 9.0], [4.72, 6.25, 10.58], [3.87, 4.34, 1.34], [9.69, 4.51, 4.75], [5.6, 5.71, 7.45], [9.53, 7.18, 3.36], [6.87, 9.71, 4.51], [9.73, 5.43, 0.83], [3.65, 5.41, 5.44], [0.84, 5.27, 6.33], [10.72, 2.66, 1.95], [7.77, 7.58, 8.21], [0.98, 10.05, 6.61], [2.37, 3.0, 10.2], [7.17, 6.39, 0.46], [6.29, 3.25, 1.19], [4.01, 7.88, 5.24], [2.04, 9.32, 1.39], [5.12, 0.73, 9.54], [7.23, 5.04, 9.09], [2.05, 0.96, 1.25], [7.82, 0.33, 9.94], [1.98, 6.09, 10.24], [6.07, 1.72, 4.27], [8.69, 8.58, 10.71], [1.95, 0.41, 9.35], [6.24, 10.7, 7.28], [3.3, 1.53, 3.57], [1.58, 10.49, 3.73], [3.32, 9.21, 9.86], [6.84, 7.13, 5.01], [5.92, 8.79, 10.3], [3.0, 5.04, 8.03], [2.11, 7.59, 7.53], [8.39, 0.84, 5.85], [7.21, 2.4, 8.31], [2.57, 6.78, 1.99], [9.29, 4.53, 7.43], [10.6, 1.01, 10.35], [9.75, 9.89, 4.33]], "Sn": [[5.88, 3.75, 7.73], [9.43, 1.42, 0.93], [10.3, 0.14, 6.03], [10.85, 6.27, 4.75], [7.0, 3.61, 4.21], [8.37, 8.33, 4.54], [1.07, 5.86, 8.35], [3.36, 10.69, 2.5], [9.48, 8.46, 8.9], [5.98, 5.21, 1.6], [8.0, 0.63, 7.9], [0.91, 10.52, 0.15], [2.77, 3.8, 6.14], [8.81, 7.25, 1.35], [0.31, 9.13, 2.89], [1.98, 9.53, 8.34], [3.97, 6.74, 6.91], [5.03, 9.85, 8.73], [10.4, 3.34, 6.31], [6.33, 6.87, 9.45], [9.61, 4.21, 2.65], [3.47, 4.65, 10.23], [5.46, 8.32, 3.85]]}}, "density": {"method": "The volume that VASP's r²SCAN+rVV10 gave after the learned potential's quench.", "known_error": "It was 4% from the measured density (root mean square) in 45 oxide glasses and dense films.", "g_per_cm3": 6.88}, "thermal_conductivity": {"method": "Calculated by the harmonic theory of Allen and Feldman, in r²SCAN+rVV10 without spin, by our plane-wave PAW DFT code. That relaxed the cell's atoms again at its volume, to 0.003 eV/Å, and found its force constants by perturbation theory, at 500 eV and Γ. They were interpolated to 4×4×4 wavevectors, with the long-ranged forces of the Born charges. A mode's diffusivity sums its couplings to the others by the heat flux, and we gave that sum's delta function a Gaussian's standard deviation of 1 meV, which is four spacings of the lower half of the modes. The modes have Bose–Einstein statistics, and the structure is frozen at every temperature. Anharmonicity, the long free paths of sound waves, any electrons' heat and a film's interfaces are left out.", "known_error": "It usually reads low, and it failed its check on films. For about 55 bulk oxide glasses at room temperature, it gave a median 0.8 of the measured value, and 0.65 to 1.1 for eight in ten. About a quarter of those were measured as diffusivities, which we multiplied by our own heat capacities. For 19 oxide and nitride films the median was 0.8 too, but that range was 0.5 to 1.6, and it predicted the changes between one laboratory's films no better than assuming none. In–Zn and In–Ga–Zn oxides read 0.45 to 0.75, and no oxide of Hf or Zr could be checked. Other temperatures are nearly unchecked, and the cold values can be much lower still, as Si₃N₄'s was at 100 K.", "at_300_k_w_per_m_k": 0.848, "along_x_y_and_z_at_300_k_w_per_m_k": [0.875, 0.873, 0.798], "by_temperature_w_per_m_k": {"100 K": 0.454, "150 K": 0.608, "200 K": 0.718, "250 K": 0.795, "300 K": 0.848, "400 K": 0.914, "500 K": 0.95, "600 K": 0.971}}, "dielectric_response": {"method": "Perturbation theory in r²SCAN+rVV10 by our DFT code, on a shifted 2×2×2 mesh, with the ions' part from the harmonic modes at Γ. One soft mode can dominate that part in a cell.", "known_error": "These weren't themselves checked against measurements. In 356 oxide cells both constants were a median 2% above those of a method in VASP, whose static constant erred by about 25% against measured oxides. That one was 1.6 to 1.8 times too high for five of nine films with much La or Zr, and only 0.4 to 0.6 of the four highest measured constants, those of Nb₂O₅, SrTa₂O₆, LaLuO₃ and a bismuth borate.", "electronic_dielectric_constant": 4.5, "static_dielectric_constant": 18.0, "mean_born_charges_e": {"In": 3.41, "O": -2.13, "Sn": 4.13}}, "run_times": ["r²SCAN+rVV10 relaxation, perturbation theory with a field and Allen–Feldman sums in our DFT code (104 atoms): 666 s on 16 vCPUs (AMD EPYC)."]}